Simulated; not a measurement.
{"formula": "ZnS", "space_group": "R3m", "property": "Bader charges", "method": {"name": "r²SCAN, with Bader's analysis of the density", "program": "our DFT code", "known_error": "In our tests on over 100 crystals, our DFT code's and VASP's mean charges of an element differed by 0.01 e in the median, and by about 0.3 e at most, in perchlorates, where our DFT code's match a calculation with all the electrons."}, "notes": ["A Bader charge is not an oxidation state: in a salt it's usually smaller, and in an alloy it also counts how the atoms share the space.", "Our own script averages the atoms' charges, and gives any maximum of the density on a bond between two like atoms of a non-metal or metalloid to those atoms.", "The remaining notes are on the crystal's structure and ground state.", "A crystal with this formula and space group has been made, but this one began from another, predicted structure, and needn't have the same arrangement of atoms.", "The gap in r²SCAN is typically 20 to 30% too narrow, by our tests."], "values": {"mean_charges_e": {"Zn": 0.97, "S": -0.97}, "mean_basin_volumes_Å3": {"Zn": 13.1, "S": 26.0}}, "structure": {"cell": {"a": 3.809, "c": 46.738}, "sites": [["Zn", "3a", 0, 0, 0], ["Zn", "3a", 0, 0, 0.1334], ["Zn", "3a", 0, 0, 0.2668], ["Zn", "3a", 0, 0, 0.5334], ["Zn", "3a", 0, 0, 0.7334], ["S", "3a", 0, 0, 0.0499], ["S", "3a", 0, 0, 0.1833], ["S", "3a", 0, 0, 0.3167], ["S", "3a", 0, 0, 0.5834], ["S", "3a", 0, 0, 0.7834]], "relaxed_in": "r²SCAN", "starting_structure": "a calculated one from the Materials Project"}, "ground_state": {"method": "r²SCAN", "program": "our DFT code", "energy_above_hull_meV_per_atom": 0, "magnetic_order": "none"}, "run_times": {"this_property": ["Our DFT code, r²SCAN single point with Bader charges (10 atoms, 200 k-points): 8 s on 4 vCPUs (AMD EPYC)."]}}